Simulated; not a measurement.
{"formula": "MoO(P2O7)", "space_group": "Pnma", "property": "orbital make-up of the electronic states", "method": {"name": "r²SCAN, with Löwdin's projections of the states", "program": "our DFT code", "known_error": "In our tests on 61 crystals, our DFT code and VASP agreed within 0.05 eV on a centre and 1 point on a share nine times in ten, but another choice of orbitals often changes a share by 10 to 60% of itself, and typically moves a centre by 0.1 eV, or by 0.3 for an early metal's d and 0.7 for a metal's p."}, "notes": ["Our DFT code projects the states on free atoms' orbitals, made orthogonal by Löwdin's method, and our own script averages over energy, so counts and shares are approximate.", "A shell's centre is the mean energy of the middle 80% of its filled states, over all its element's atoms, and its marks are the means around their 10% and 90% points. Its count includes its share of the bonds, so a formally empty shell has one too.", "Energies are from the valence-band top, and states are counted down to −12 eV. A shell may have gaps between its marks, so its centre is a mean and needn't be a level. Weight in a distant band can pull a mark far out, and the centre too.", "The shares of the highest filled and the lowest empty state are means over any states that are degenerate with them. Those within 0.3 eV can differ, since a flatter band nearby can outweigh that state.", "The rest of the states lies in shells that aren't named, such as most elements' outer s, or in no orbital, as between the atoms. Most metals' empty p shells aren't projected on, so their neighbours' counts and shares take in part of that weight.", "The remaining notes are on the crystal's structure and ground state.", "The gap in r²SCAN is typically 20 to 30% too narrow, by our tests."], "caution": "Some of these results are doubtful; see the notes after them.", "values": {"filled_shells": {"Mo 4d": {"electrons_per_atom": 3.4, "centre_eV": -5.4, "lower_mark_eV": -8.5, "upper_mark_eV": -3.1}, "P 3p": {"electrons_per_atom": 1.1, "centre_eV": -6.09, "lower_mark_eV": -10.1, "upper_mark_eV": -2.2}, "O 2p": {"electrons_per_atom": 4.9, "centre_eV": -3.64, "lower_mark_eV": -7.7, "upper_mark_eV": -1.1}}, "shares_within_0.3_eV_of_the_valence_band_top_percent": {"O 2p": 93, "P 3p": 3, "Mo 4d": 2, "the rest": 3}, "shares_within_0.3_eV_of_the_conduction_band_bottom_percent": {"Mo 4d": 66, "O 2p": 25, "P 3p": 4, "the rest": 5}, "shares_of_the_highest_filled_state_percent": {"O 2p": 95, "P 3p": 2, "Mo 4d": 1, "the rest": 3}, "shares_of_the_lowest_empty_state_percent": {"Mo 4d": 69, "O 2p": 21, "P 3p": 5, "the rest": 5}}, "structure": {"cell": {"a": 10.708, "b": 5.213, "c": 9.882}, "sites": [["Mo", "4c", 0.1951, 0.25, 0.1257], ["P", "4c", 0.0025, 0.25, 0.8232], ["P", "4c", 0.1288, 0.25, 0.5447], ["O", "4c", 0.0241, 0.25, 0.4512], ["O", "4c", 0.075, 0.25, 0.9517], ["O", "4c", 0.0992, 0.25, 0.7033], ["O", "4c", 0.2863, 0.25, 0.2618], ["O", "8d", 0.0793, 0.512, 0.1949], ["O", "8d", 0.2192, 0.0159, 0.5309]], "relaxed_in": "r²SCAN", "starting_structure": "a calculated one from the Alexandria database"}, "ground_state": {"method": "r²SCAN", "program": "our DFT code", "energy_above_hull_meV_per_atom": 22, "magnetic_order": "none"}, "notes_on_the_results": {"notes": ["What a shell has below the lowest energy that is counted, as in the 2s bands of N, O and F, is left out, so its count can be short. That limit may run through a band here, so the marks and centres of P 3p may depend on it.", "The remaining notes are on the crystal's structure and ground state.", "The crystal's relaxation began in space group P2_12_12_1 with 44 atoms in the primitive cell, and ended within 0.03 Å of the higher symmetry of space group Pnma.", "The crystal lies 22 meV per atom above another structure of this formula, one from the Materials Project in space group P2_12_12."]}, "run_times": {"this_property": ["Our DFT code, r²SCAN single point with density of states (44 atoms, 45 k-points, 396-point k-mesh for the density of states): 2.4 min on 16 vCPUs (Intel Xeon)."]}}